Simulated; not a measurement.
{"material": "amorphous In₆₈Ga₃₂ oxide", "family": "amorphous oxide semiconductors", "design": {"base": "In", "second": "Ga", "second_percent": 32, "third": null, "third_percent": 0, "fourth": null, "fourth_percent": 0}, "nominal_atomic_percent": {"Ga": 12.8, "In": 27.2, "O": 60.0}, "method": "One cell of this glass, which learned potentials quenched from the melt and DFT then relaxed. One cell's values scatter about the glass's. Springs kept the hot anions from pairing. So fast a quench leaves more disorder than a real glass has, and the composition may really crystallise or unmix. VASP then calculated the cells in r²SCAN+rVV10 at one k-point, without spin. A learned potential proposes how the ions follow a strain or a field, and directions in which it slides are pinned. That can leave one cell's modulus a fifth too high. The moduli are Voigt's averages, an upper bound. Neighbours are counted within 1.32 times the cation's usual distance to its three nearest anions, and their means are over the cations. The mean bond length averages each kind of bond's median. The formation energy is from the elements' crystals and molecules, with no correction. The electrons' responses are plain r²SCAN's. The spectrum is of independent electrons on a finer mesh, with the empty bands raised by HSE06's shift. Tauc's line is fitted where α is 30,000 to 200,000 per cm, and no gap is given where it ends well below the cells' lowest transitions. The index is at 633 nm, from ε∞ in a finite field, with that spectrum's dispersion.", "check_against_measurements": {"summary": "Against measurements on dense films and bulk glasses of oxides and oxynitrides, this method's mean error, and its root-mean-square error in a change, were: density 1% low and 5% (45 cases); Young's modulus 18% low and 21% (29 cases); index 1% high and 3% (34 cases); dielectric constant κ 3% low and 37% (76 cases); Tauc gap 13% low and 23% (31 cases, and 1 with no value). Over amorphous materials of all sorts, they were 1% high and 2% for 50 bond lengths, and 1% high and 13% for 53 coordination numbers. No formation energy or thermal conductivity was compared.", "properties": {"density": {"bar": "met", "least_change_taken_as_resolved": "12%"}, "Young's modulus": {"bar": "missed, with an error in a change of 21% (23% among films), against a bar of 11% and 64% for predicting no change", "least_change_taken_as_resolved": "26%"}, "refractive index": {"bar": "missed, with an error in a change of 4.1% among films, against a bar of 3.5% and 19% for predicting no change", "least_change_taken_as_resolved": "7%"}, "dielectric constant κ": {"bar": "missed, with an error in a change of 37% (45% among films), against a bar of 15% and 90% for predicting no change", "least_change_taken_as_resolved": "57%"}, "mean bond length": {"bar": "missed, with an error in a change of 2.7% among films, against a bar of 2% and 22% for predicting no change", "least_change_taken_as_resolved": "4%"}, "mean coordination number": {"bar": "missed, with an error in a change of 13% (15% among films), against a bar of 10% and 69% for predicting no change", "least_change_taken_as_resolved": "17%"}}}, "atoms_in_the_cell": {"Ga": 13, "In": 27, "O": 60}, "density_g_per_cm3": 6.461, "youngs_modulus_gpa": 100.154, "mean_coordination": 5.25, "mean_bond_length_angstrom": 2.088, "formation_energy_ev_per_atom": -1.849, "bulk_modulus_gpa": 92.292, "shear_modulus_gpa": 37.962, "failures": [], "structure_from_the_learned_potential": {"cubic_cell_side_angstrom": 10.908, "positions_angstrom": {"Ga": [[7.302, 0.611, 4.179], [9.858, 5.274, 9.79], [7.675, 10.851, 8.892], [0.864, 4.848, 7.5], [5.894, 8.773, 5.393], [4.964, 8.65, 8.649], [1.546, 0.873, 1.436], [3.423, 7.33, 3.64], [0.799, 2.075, 8.672], [8.851, 8.838, 3.416], [1.453, 3.918, 0.751], [5.683, 0.567, 6.902], [10.453, 10.314, 10.099]], "In": [[0.447, 1.053, 4.579], [3.652, 6.427, 6.966], [4.115, 0.288, 10.124], [6.404, 1.578, 1.041], [3.718, 6.803, 0.51], [9.486, 2.416, 0.157], [9.947, 6.4, 1.593], [4.629, 10.088, 2.328], [6.56, 6.651, 3.022], [1.243, 8.88, 1.833], [1.033, 7.656, 5.382], [1.652, 7.754, 9.283], [7.035, 8.557, 0.273], [6.763, 4.947, 0.324], [9.06, 8.048, 8.779], [3.696, 3.818, 9.466], [4.06, 4.005, 2.668], [2.435, 10.145, 7.127], [9.064, 2.584, 6.44], [8.936, 6.249, 5.381], [9.696, 9.96, 6.138], [8.557, 3.741, 3.254], [0.816, 4.371, 4.259], [3.334, 2.305, 6.186], [6.122, 3.798, 5.604], [6.78, 5.962, 8.005], [6.752, 2.812, 8.766]], "O": [[0.926, 9.872, 5.699], [8.008, 5.456, 1.884], [0.036, 9.07, 8.842], [6.037, 0.605, 2.86], [5.856, 6.822, 0.742], [5.789, 4.66, 9.378], [7.363, 8.532, 2.313], [5.682, 10.255, 0.426], [4.668, 8.705, 4.006], [5.756, 3.53, 1.545], [1.52, 7.28, 0.368], [3.251, 4.745, 0.4], [10.684, 3.4, 7.847], [10.065, 8.398, 2.067], [7.406, 5.077, 4.444], [3.825, 7.069, 9.232], [0.452, 2.31, 1.254], [1.776, 3.039, 9.968], [8.466, 4.031, 10.007], [9.861, 8.123, 4.992], [5.444, 5.555, 6.553], [1.991, 4.166, 2.559], [10.054, 5.49, 3.509], [7.307, 7.745, 4.753], [1.613, 7.657, 3.406], [3.97, 0.238, 6.139], [10.688, 4.74, 0.498], [3.441, 8.525, 1.709], [2.073, 7.919, 7.223], [4.443, 3.237, 4.542], [2.723, 4.521, 7.632], [0.333, 6.012, 8.824], [0.922, 10.359, 0.361], [3.38, 0.709, 1.191], [4.939, 2.163, 9.967], [8.919, 10.563, 4.118], [8.692, 6.493, 7.461], [7.603, 1.419, 10.204], [7.654, 3.975, 7.167], [10.329, 1.166, 9.547], [7.527, 2.318, 4.789], [8.316, 2.265, 1.829], [1.671, 2.651, 5.134], [8.997, 6.81, 10.48], [2.2, 1.243, 7.887], [8.367, 9.592, 7.61], [1.237, 10.898, 3.012], [5.776, 10.491, 8.565], [3.292, 9.626, 9.071], [0.225, 5.617, 5.934], [8.617, 9.783, 10.253], [6.532, 10.503, 5.547], [10.1, 2.926, 4.458], [4.539, 6.053, 2.873], [7.553, 1.257, 7.54], [5.213, 2.429, 7.144], [2.8, 6.309, 5.098], [6.626, 7.852, 9.16], [4.911, 8.265, 6.85], [10.325, 0.98, 6.419]]}}, "structure_relaxed_by_dft": {"cubic_cell_side_angstrom": 10.847, "positions_angstrom": {"Ga": [[7.284, 0.628, 4.129], [9.768, 5.146, 9.588], [7.64, 10.786, 8.873], [0.838, 4.863, 7.445], [5.807, 8.716, 5.383], [4.909, 8.6, 8.643], [1.587, 0.898, 1.461], [3.407, 7.15, 3.76], [0.787, 2.054, 8.613], [8.953, 8.896, 3.277], [1.442, 3.842, 0.73], [5.69, 0.56, 6.863], [10.424, 10.263, 10.097]], "In": [[0.388, 1.129, 4.514], [3.575, 6.358, 6.962], [4.066, 0.288, 10.094], [6.355, 1.572, 1.034], [3.711, 6.732, 0.581], [9.431, 2.401, 0.171], [10.056, 6.379, 1.447], [4.579, 10.041, 2.335], [6.549, 6.609, 3.013], [1.312, 8.855, 1.816], [0.943, 7.637, 5.357], [1.654, 7.705, 9.301], [7.008, 8.542, 0.317], [6.782, 4.979, 0.291], [9.059, 7.984, 8.754], [3.696, 3.781, 9.406], [4.051, 3.905, 2.589], [2.409, 10.057, 7.08], [8.996, 2.618, 6.4], [8.833, 6.239, 5.348], [9.598, 9.966, 6.102], [8.574, 3.766, 3.167], [0.889, 4.445, 4.248], [3.318, 2.243, 6.116], [6.075, 3.768, 5.539], [6.697, 5.97, 7.924], [6.722, 2.809, 8.73]], "O": [[0.864, 9.798, 5.694], [8.037, 5.469, 1.851], [0.075, 9.025, 8.829], [5.972, 0.616, 2.864], [5.855, 6.823, 0.797], [5.729, 4.672, 9.317], [7.366, 8.531, 2.381], [5.667, 10.222, 0.441], [4.581, 8.61, 3.971], [5.785, 3.547, 1.514], [1.379, 7.134, 0.461], [3.229, 4.703, 0.388], [10.559, 3.468, 7.947], [10.082, 8.428, 1.912], [7.39, 5.011, 4.38], [3.761, 7.007, 9.238], [0.412, 2.265, 1.308], [1.838, 2.888, 9.95], [8.343, 3.958, 9.918], [9.723, 8.12, 4.89], [5.355, 5.51, 6.481], [1.991, 4.086, 2.53], [10.117, 5.535, 3.391], [7.109, 7.549, 4.857], [1.683, 7.689, 3.437], [3.973, 0.186, 6.088], [10.599, 4.587, 0.369], [3.416, 8.607, 1.448], [2.024, 7.832, 7.178], [4.42, 3.153, 4.469], [2.67, 4.474, 7.613], [0.328, 6.042, 8.767], [1.028, 10.337, 0.335], [3.429, 0.818, 1.244], [4.939, 2.144, 9.935], [8.965, 10.611, 4.04], [8.647, 6.439, 7.445], [7.578, 1.386, 10.166], [7.588, 3.992, 7.115], [10.258, 1.153, 9.496], [7.494, 2.311, 4.782], [8.278, 2.2, 1.855], [1.624, 2.696, 5.172], [8.931, 6.688, 10.385], [2.17, 1.221, 7.792], [8.335, 9.523, 7.598], [1.283, 0.001, 3.041], [5.734, 10.429, 8.532], [3.235, 9.569, 9.042], [0.116, 5.629, 5.912], [8.597, 9.702, 10.241], [6.555, 10.411, 5.503], [10.052, 2.998, 4.446], [4.487, 5.985, 2.825], [7.52, 1.251, 7.497], [5.167, 2.42, 7.108], [2.664, 6.066, 5.091], [6.568, 7.806, 9.134], [4.797, 8.212, 6.836], [10.281, 1.037, 6.408]]}}, "run_times": ["melt and quench on the learned potential PET-MAD-S 1.6, 6 runs (100 atoms): 5,705 to 9,880 s each on 4 vCPUs (AMD EPYC, Intel Xeon).", "r²SCAN+rVV10 relaxation in VASP, 6 runs (100 atoms): 1,916 to 5,746 s each on 16 vCPUs (AMD EPYC, Intel Xeon).", "r²SCAN response to a field in VASP, 4 runs (100 atoms): 1,601 to 3,442 s each on 16 vCPUs (AMD EPYC, Intel Xeon).", "r²SCAN+rVV10 force constants in VASP, 4 runs (100 atoms): 1,294 to 2,213 s each on 16 vCPUs (AMD EPYC, Intel Xeon).", "r²SCAN+rVV10 elastic constants in VASP, 6 runs (100 atoms): 2,429 to 3,262 s each on 16 vCPUs (AMD EPYC, Intel Xeon).", "HSE06 levels in VASP, 4 runs (100 atoms): 284 to 384 s each on 16 vCPUs (AMD EPYC, Intel Xeon).", "r²SCAN optical spectrum in VASP, 4 runs (100 atoms): 1,127 to 3,348 s each on 16 vCPUs (AMD EPYC, Intel Xeon)."]}